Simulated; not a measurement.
{"formula": "Mg5Rh4Zn", "space_group": "P4/mmm", "property": "plasma frequency and Fermi velocity", "method": {"name": "r²SCAN", "program": "The DFT code and BoltzTraP2 26.3.1", "known_error": "In our tests on 28 metals, its plasma frequencies missed the measured ones by 13% in the median and were mostly too high, most of all in the magnets Fe and FeSn, at 1.7 and 2.6 times the measured."}, "notes": ["BoltzTraP2 interpolated the bands from 840 irreducible k-points. The sums over the Fermi surface are at 300 K, without spin–orbit coupling. The plasma frequency is Drude's, unscreened. All electrons are taken to have one mean free path λ, which isn't calculated. Correlations that make electrons heavier are left out."], "values": {"plasma_frequency_eV": 5.59, "rms_fermi_velocity_1e5_m_per_s": 6.9, "resistivity_times_mean_free_path_1e-16_ohm_m2": 11.2, "lowest_plasma_frequency_eV": 4.97, "highest_plasma_frequency_eV": 5.87, "resistivity_times_mean_free_path_along_best_axis_1e-16_ohm_m2": 10.0, "resistivity_times_mean_free_path_along_worst_axis_1e-16_ohm_m2": 14.9}, "structure": {"cell": {"a": 3.156, "c": 15.21}, "sites": [["Mg", "1a", 0, 0, 0], ["Mg", "2g", 0, 0, 0.1976], ["Mg", "2g", 0, 0, 0.3903], ["Rh", "2h", 0.5, 0.5, 0.0994], ["Rh", "2h", 0.5, 0.5, 0.3004], ["Zn", "1d", 0.5, 0.5, 0.5]], "relaxed_in": "r²SCAN", "starting_structure": "a calculated one from the Alexandria database"}, "ground_state": {"method": "r²SCAN", "program": "dft", "energy_above_hull_meV_per_atom": 51, "magnetic_order": "none"}, "notes_on_the_results": {"notes": ["The plasma frequency is 5.87 eV in the ab plane and 4.97 along c, with a root mean square of 5.59. On their own k-mesh, these sums have 0.38 states per eV and atom at the Fermi level.", "The resistivity times λ is 10.0 × 10⁻¹⁶ Ω m² in the ab plane and 14.9 along c, with a harmonic mean of 11.2."]}, "run_times": {"this_property": ["r²SCAN single point with band energies (10 atoms, 324 k-points, bands at 63 k-points): 19 s on 4 vCPUs (AMD EPYC).", "r²SCAN single point with band energies, 6 runs (10 atoms, 324 k-points): from 5 s (bands at 344 k-points) to 17 s (bands at 840 k-points) on 16 vCPUs (AMD EPYC), summing to 64 s.", "BoltzTraP2, band interpolation and Boltzmann transport, 4 runs (10 atoms): from 8 s (12 bands, 144 irreducible k-points) to 18 s (11 bands, 840 irreducible k-points) on 4 vCPUs (AMD EPYC), summing to 47 s.", "Together these used 21 vCPU-minutes."]}}